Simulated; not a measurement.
{"kind": "the pinning of a ferroelectric domain wall by a point defect", "material": "ZrO₂", "phase": "the polar orthorhombic phase (Pca2₁), with its long axis a, its polar and spacer layers of oxygen stacked along b, and its polar axis c. Its non-polar parent is taken as the cubic fluorite", "condition": "on its own relaxed lattice", "wall": "180° wall on (100), with the tetragonal pattern reversed and the polar layers in register", "domains": "B is A under the operation (a,b,−c) about a cation's site of the cubic fluorite. The tetragonal pattern is the oxygen columns' alternating shift along a.", "route": "As the wall moves, the threefold oxygens pass through the cations' plane, into the next tetrahedron along c.", "defect": "a proton bound to O, with a charge of +1", "site": "at (0.25, 0.25, 0.25) of the non-polar parent's cell. The oxygen's site has 4 cation neighbours in A and 4 in B", "method": "Plane-wave PAW DFT at 0 K, with no applied field and no zero-point energy, in our DFT code, whose builds are named with the runs below. The main method is r²SCAN+rVV10, on whose forces the structures were relaxed. The periodic cell has 192 sites and two walls, and is 42 Å long. Its vectors are held at the clean cell's, midway through a step. The defect repeats every 7.2 Å along the wall, one to 51 Å², and every energy is for that area. A uniform background balances its charge, with no correction. Its images make a charged sheet, whose field can attract a wall that is more polarisable than a domain. One wall was put at 6 places, 2.6 Å apart. At each, the defect began on its own site, wherever the switching had carried that, and its diffusion wasn't searched. Deep in a domain the defect lies 10.6 Å or more from either wall. Each time DFT relaxed it, the learned potential PET-MAD then relaxed 11 shaken copies, and DFT tried the lowest other forms that it found, and those from the wall's other places, if any. PET-MAD also relaxed up to 14 starts each time with one nearby oxygen moved by about 1 Å. DFT tried up to three low forms from those, and any like forms from the other places, short of a hop, which lowered 1 of the 8 structures, by up to 0.10 eV. A wall's stated distance leaves out any slide or lean of under a fifth of a step. At its lowest place, the host's moves and any empty site count from a clean cell whose wall lies only about there, which can shift them by 0.1 Å or more. A climbing elastic band joins each place to the next. It began on the clean wall's path, and on another too where PET-MAD found a lower one from other orders of the moving rows. Those bands passed a lower form, which was relaxed as a further place, without shaken copies. Its band was split there, and the parts were relaxed again. So no one barrier is given for the step through the defect. The values in r²SCAN, PBEsol, LDA and HSE06 are single points on the main method's structures, stretched to each one's own lattice, which tend to agree better than separate relaxations would. Our DFT code's energies are on a shifted 2×2×1 k-mesh, at a cutoff of 540 eV (510 in HSE06). Its search for lower electronic states was on for each of those points, which were closed shells, without spin.", "numerical_checks": "For 55 cases in AlN, GaN and ZnO, a cell of 1.5 or 2 times the area, with longer columns, changed 54 bindings by 0.012 eV on average (7% of their mean size, and 0.15 eV at most, though some under 0.04 eV rose by half or more), and one by 0.22 eV, or 46% (GaN's N vacancy with a charge of +3, which took another form in the wider cell). But the barrier through the defect, less the clean wall's, fell in 46 of the 47 that have one, on average by about 100% of its mean size, and in nine enough to change its sign. For three defects in PbTiO₃, at 2.25 times the area, those two changes were 27% and 87%. For six at HfO₂'s Pbca wall, at twice the area, they were 7% and 104%, and for a charged vacancy the second changed sign. At another of HfO₂'s (010) walls three bindings fell by 8 to 38%, most for a charged vacancy that had held the wall partway through a step. So barriers, and such bindings, hold only for the cell that is named. Other walls of fluorites, and the niobates, hadn't been compared so. In 16 cases VASP's bindings on the same structures differed by 4% on average. Three times as many shaken copies changed none of 15 defects in AlN, HfO₂ and PbTiO₃ by over 1 meV, but shakes can miss a lower form altogether. Only fluorites can have had such starts, and the method says if they did. ", "lab_check": "No measured wall energy, barrier or binding energy was found for HfO₂ or ZrO₂, so these values are unchecked. Of the first twelve 180° walls calculated in Hf₀.₅Zr₀.₅O₂, the main method's lowest is the one that is locally Pbca, which is the one that has been imaged (PMC8814215). That is a weak test, since earlier calculations agree. A preprint's line scans find more La at two of HfO₂'s walls than in the domains (arXiv:2603.15041), and our mark, set beforehand, was that La paired with a vacancy binds by over 0.05 eV at more than half of the walls. It does so at four of the six that were calculated, one of them by only 0.07 eV, and the other two give no binding, since the vacancy hops. That too is weak, as it tests only a sign, and our rule for telling a hop was settled after those runs.", "doubts": ["Some of these results are doubtful; see the notes after them."], "frame": "The wall lies in the xy plane, with the domain A above it and B below, and a step moves it upwards, so that B grows. From the non-polar parent, A's cations are shifted against its anions towards +x, and B's towards −x, and at a 90° wall both towards +z as well. A row is a line of atoms along x.", "clean_wall's_barrier_eV": {"r²SCAN+rVV10": 0.077, "r²SCAN": 0.071, "PBEsol": 0.086, "LDA": 0.103, "HSE06": 0.079}, "as_the_wall_passes": {"states": ["defect deep in A, after a hop", "wall 5.3 Å below the proton's anion, after a hop", "top of band 1", "wall 0.0 Å below the proton's anion", "top of band 2", "wall 0.0 Å above the proton's anion", "top of band 3", "wall 0.4 Å below the proton's anion", "top of band 4", "wall 0.8 Å above the proton's anion", "top of band 5", "wall 5.3 Å above the proton's anion, after a hop", "top of band 6, after a hop", "wall 7.8 Å above the proton's anion, after a hop", "defect deep in B, after a hop"], "energies_eV": {"r²SCAN+rVV10": [0.0, -0.053, 0.271, 0.266, 0.44, 0.265, 0.439, 0.265, 0.372, 0.363, 0.588, -0.054, 0.075, -0.016, 0.005], "r²SCAN": [0.0, -0.057, 0.261, 0.257, 0.416, 0.256, 0.416, 0.257, 0.344, 0.324, 0.54, -0.058, 0.069, -0.017, 0.004], "PBEsol": [0.0, -0.053, 0.23, 0.221, 0.404, 0.22, 0.404, 0.221, 0.332, 0.315, 0.549, -0.054, 0.084, -0.016, 0.003], "LDA": [0.0, -0.053, 0.216, 0.202, 0.403, 0.202, 0.403, 0.202, 0.349, 0.34, 0.582, -0.054, 0.101, -0.017, 0.003], "HSE06": [0.0, -0.059, 0.267, 0.261, 0.406, 0.259, 0.406, 0.261, 0.329, 0.294, 0.512, -0.061, 0.078, -0.019, 0.003]}}, "in_r²SCAN+rVV10": {"clean_wall_energy_mJ_per_m2": 232, "single_domain": {"lattice_Å": {"a": 5.271, "b": 5.06, "c": 5.083}, "change_of_polarisation_as_the_wall_passes_by_Berry_phases_µC_per_cm2": 132.8}, "deep_in_A": {"note": "The defect has left its named site here."}, "deep_in_B": {"note": "The defect has left its named site here."}, "at_the_lowest_of_the_wall's_places": {"note": "The defect has left its named site here."}}, "from_the_last_filled_level_to_the_first_empty_one_on_the_k-mesh_deep_in_A_deep_in_B_and_at_the_lowest_place_eV": {"about": "The charged sheet bends the bands across this cell, which can narrow these by 1 eV or more, and in a squat cell its images can widen them. So they're neither the crystal's gap nor a lone defect's level.", "r²SCAN+rVV10": [3.96, 3.75, 3.98], "HSE06": [5.01, 4.8, 5.01], "with_the_walls_and_no_defect": {"r²SCAN+rVV10": 4.28, "HSE06": 5.4}}, "structure_in_r²SCAN+rVV10": {"about": "The atoms within 3.9 Å of the defect at the lowest of the wall's places, in Å from it. It has hopped there, and a vacancy's centre is still its old site.", "atoms": ["H 0.000 0.000 0.000", "O -0.285 -0.556 0.747", "O -1.013 1.277 -1.057", "O -0.415 -1.380 -1.764", "O 1.510 1.316 -1.230", "Zr -2.373 0.394 0.319", "Zr 0.252 -2.484 -0.078", "O -1.032 1.741 1.515", "O 2.126 -1.394 -0.499", "O 1.506 1.706 1.394", "Zr 0.247 0.345 -2.697", "Zr 0.255 2.733 -0.010", "Zr 0.273 0.419 2.707", "Zr 2.803 0.347 0.327", "O 2.277 -0.553 2.194", "O -2.941 -1.379 -0.500", "O -2.802 -0.554 2.153", "O -0.115 -1.461 3.288", "O -1.035 -3.249 1.474", "O 2.109 -0.646 -3.163"]}, "notes_on_the_results": {"doubts": ["In 6 of the 15 states, which are marked below, the proton has left the named anion. Their energies include that hop, so no binding, barrier or difference between the domains is given that would rest on them.", "Beside the wall the search also found a form that is 0.26 eV under the lowest place in r²SCAN+rVV10. It isn't counted, since an atom had hopped or too much of the host had moved.", "At 1 of its places the flat wall was no minimum, and all or part of it moved with no barrier.", "Band 1 passes a form that lies at least 254 meV below both its ends (44% of its height), which the values leave out.", "Band 5 passes a form that lies at least 244 meV below both its ends (27% of its height), which the values leave out.", "Band 1 has a well on its way. Between its images the highest climbs, upwards and downwards, are 0.58 and 0.31 eV in r²SCAN+rVV10, while the other values count only its top and its ends.", "Band 5 has a well on its way. Between its images the highest climbs, upwards and downwards, are 0.30 and 0.89 eV in r²SCAN+rVV10, while the other values count only its top and its ends."]}, "run_times": ["r²SCAN+rVV10 relaxation of the unit cell in our DFT code, with starts or steps proposed by the learned potential PET-MAD, and its Berry phases (12 atoms): 42 s on 8 vCPUs (AMD EPYC).", "r²SCAN+rVV10 relaxations and elastic bands of a clean wall in our DFT code, with starts or steps proposed by the learned potential PET-MAD and a rough term for long-range fields (96 atoms): 1,912 s on 16 vCPUs (Intel Xeon).", "r²SCAN+rVV10 single points in our DFT code, with a search for lower electronic states, 3 runs (96 to 193 atoms): 589 to 2,718 s each on 16 vCPUs (Intel Xeon).", "r²SCAN+rVV10 relaxations and elastic bands of the clean wall in the defect's cell, in our DFT code, with starts or steps proposed by the learned potential PET-MAD (192 atoms): 2,374 s on 32 vCPUs (AMD EPYC).", "r²SCAN+rVV10 relaxations of the defect with the wall at one place, in our DFT code, with starts or steps proposed by the learned potential PET-MAD, 9 runs (193 atoms): 133 to 1,321 s each on 16 vCPUs (AMD EPYC, Intel Xeon).", "r²SCAN+rVV10 relaxations in our DFT code, where the defect's forms at the wall's places differed, from each other's, 3 runs (193 atoms): 280 to 3,041 s each on 16 vCPUs (AMD EPYC, Intel Xeon).", "a search by the learned potential PET-MAD for forms of the defect with one anion moved far, and r²SCAN+rVV10 relaxations in our DFT code of any low ones, 8 runs (193 atoms): 109 to 1,877 s each on 16 vCPUs (AMD EPYC, Intel Xeon).", "r²SCAN+rVV10 elastic bands of one step of the wall, in our DFT code, with starts or steps proposed by the learned potential PET-MAD, 5 runs (193 atoms): 874 to 3,370 s each on 16 vCPUs (AMD EPYC, Intel Xeon).", "r²SCAN+rVV10 elastic band in our DFT code, repeated with more images, with starts or steps proposed by the learned potential PET-MAD, 2 runs (193 atoms): 616 to 2,247 s each on 16 vCPUs (AMD EPYC, Intel Xeon).", "r²SCAN relaxation of the unit cell in our DFT code, with starts or steps proposed by the learned potential PET-MAD, and its Berry phases (12 atoms): 49 s on 8 vCPUs (AMD EPYC).", "r²SCAN single points in our DFT code, with a search for lower electronic states, 2 runs (192 to 193 atoms): 1,275 to 4,863 s each on 16 vCPUs (Intel Xeon).", "PBEsol relaxation of the unit cell in our DFT code, with starts or steps proposed by the learned potential PET-MAD, and its Berry phases (12 atoms): 51 s on 8 vCPUs (AMD EPYC).", "PBEsol single points in our DFT code, with a search for lower electronic states, 2 runs (192 to 193 atoms): 203 to 712 s each on 16 vCPUs (AMD EPYC, Intel Xeon).", "LDA relaxation of the unit cell in our DFT code, with starts or steps proposed by the learned potential PET-MAD, and its Berry phases (12 atoms): 42 s on 8 vCPUs (AMD EPYC).", "LDA single points in our DFT code, with a search for lower electronic states, 2 runs (192 to 193 atoms): 201 to 650 s each on 16 vCPUs (AMD EPYC, Intel Xeon).", "HSE06 relaxation of the unit cell in our DFT code, with starts or steps proposed by the learned potential PET-MAD (12 atoms): 51 s on 8 vCPUs (AMD EPYC).", "HSE06 single points in our DFT code, with a search for lower electronic states, 2 runs (192 to 193 atoms): 3,836 to 14,345 s each on 32 vCPUs (Intel Xeon)."]}